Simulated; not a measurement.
{"formula": "CaAu2Al", "space_group": "Pnma", "property": "optical response and colour of a metal", "method": {"name": "r²SCAN", "program": "dft", "known_error": "In our tests on 21 metals, its reflectance near 633 nm missed the measured one by 4 percentage points in the median, but by 19 to 28 in copper, TiN and AuAl₂, and in an earlier test by 38 in VN."}, "notes": ["The spectrum is that of independent particles, without local fields or spin–orbit coupling. The free electrons' damping isn't calculated, but taken as 0.1 eV. The transitions between bands are smeared by 0.1 eV, and their lifetimes, which would smooth peaks and dips, are left out.", "A reflectance is a flat surface's at normal incidence, and the colour is that of its mirror reflection in daylight. They and ε are means over polarisations. The film is free-standing and has that mean ε, and the sunlight is AM1.5G. The sphere is far smaller than the wavelength, and a value for a range is a mean over photon energy.", "r²SCAN puts the filled d bands of Au too high, so any transitions from them begin too low, in a true metal by some tenths of an eV.", "The lowest plasmon is taken as the first energy at which ε₁ rises through zero with an ε₂ under 2, or under 5 if that zero is sharp. The strongest peak of energy loss can lie far higher. Over 8 eV ε₁ often grazes zero, so the plasmon can be many eV wide, and another zero could have counted. Its energy hasn't been tested against measurement."], "structure": {"cell": {"a": 7.534, "b": 7.088, "c": 6.123}, "sites": [["Ca", "4c", 0.0213, 0.25, 0.1553], ["Au", "8d", 0.1813, 0.0515, 0.5776], ["Al", "4c", 0.3723, 0.25, 0.8493]], "relaxed_in": "r²SCAN", "starting_structure": "a calculated one from the Open Quantum Materials Database"}, "values": {"unscreened_plasma_energy_of_free_electrons_eV": 3.88, "least_unscreened_plasma_energy_over_polarisations_eV": 2.89, "polarisation_of_plasmon_and_onset": "along b", "lowest_plasmon_eV": 10.27, "interband_onset_eV": null, "reflectance_percent": {"450 nm": 59, "550 nm": 58, "633 nm": 60, "650 nm": 61}, "permittivity_at_633_nm": {"ε1": -4.1, "ε2": 17}, "interband_ε2": {"0.5 eV": 52, "0.75 eV": 56, "1 eV": 44, "1.25 eV": 28, "1.5 eV": 24, "2 eV": 17, "3 eV": 8.8, "5 eV": 5.8}, "plasmonic_quality_−ε1/ε2_at_633_nm": 0.24, "colour_CIELAB": {"L*": 81, "a*": 1, "b*": 0, "C*": 1}, "sunlight_absorbed_by_an_opaque_piece_percent": 37, "daylight_through_a_10_nm_film_percent": 26, "width_of_hyperbolic_range_eV": 0.0, "absorption_of_a_small_sphere_in_water_um2_per_um3": {"400 to 700 nm": 20, "700 to 1350 nm": 4.5}, "mean_interband_ε2_from_800_to_2500_nm": 41}, "ground_state": {"method": "r²SCAN", "program": "dft", "energy_above_hull_meV_per_atom": 7, "magnetic_order": "none"}, "notes_on_the_results": {"notes": ["The free electrons' plasma energy is 3.88 eV (2.9 along a, 4.9 along b and 3.6 along c). The plasmon is given for light polarised along b, where the crystal conducts best. That polarisation's ε₁ first rises through zero at 4.45 eV, but with an ε₂ of 5.5 that is too damped to count as a plasmon. The lowest zero that is sharp, or has little loss, is the plasmon at 10.27 eV.", "Up to 8 eV, the mean ε₂ of the transitions between bands has a local peak of 6.1 at 5.2 eV. For light polarised along b, the ε₂ of the transitions between bands is already over 1 at 0.3 eV, the lowest energy that is looked at, so no onset is given. A clear window, in which it stays under 1 just above the plasmon, is looked for only where the plasmon lies under 5 eV.", "At 633 nm, by axis, ε is 0.74 + 19i along a, −11 + 9.2i along b and −2.5 + 24i along c. Depending on the polarisation, it reflects 53% along a, 71% along b and 58% along c, a contrast of 18 points.", "The absorption of a small sphere of it in water has no strong, clear peak between 0.5 and 5 eV, but rises to 70 μm² per μm³ by 5 eV. The sphere's plasmon needs ε₁ near −3.5 and a small ε₂.", "From 4.35 eV to 5.24 eV, ε₁ is negative for one polarisation and positive for another, and that is the widest of several such stretches. But to count as hyperbolic it has to be larger in size than ε₂ in both, and no such range is 0.05 eV wide. Within that stretch it comes nearest at 4.60 eV, where ε is 0.92 + 5.5i along a, 0.13 + 5.6i along b and −0.96 + 4.8i along c.", "The remaining notes are on the crystal's structure and ground state.", "The crystal lies 7 meV per atom above another structure of this formula, one from our own calculations in space group Pnma too but with its atoms arranged differently."]}, "run_times": {"this_property": ["r²SCAN single point with independent-particle optics (16 atoms, 180 k-points, 90-point k-mesh for the optics, 219 bands, k·p interpolation between the k-points): 3.3 min on 4 vCPUs (AMD EPYC)."]}}